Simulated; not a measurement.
{"what": "Modifying a surface, as before an etch: S replaced by Cl, on a monolayer of MoS₂", "coverage": "8 exchanges in the cell, which is 5.7 per nm², or 1/2 for each (1×1) cell of the unreconstructed face", "series": "The coverage changes, through 2, 4, 8, 12 and 16 in the cell.", "method": "Plane-wave PAW DFT in our DFT code, with a smooth cutoff centred on 570 eV, a Γ-centred 3×3 mesh, a dipole correction, and Gaussian smearing of 0.02 eV, extrapolated to zero. Slabs and gases were relaxed in r²SCAN+rVV10. RPBE, rev-vdW-DF2 and HSE06 are single points on the r²SCAN+rVV10 structures and lattice, and of those only rev-vdW-DF2 has dispersion. The cell keeps the untreated lattice, so a modified layer can be strained. Energies have no zero-point, thermal or spin–orbit terms, and none is a barrier. Each slab's energy had a search for lower electronic states, spin-polarised ones included (a lighter one in HSE06). Each gas is the lowest of a few shapes, in each functional's own lowest spin, which needn't be the measured ground state.", "starting_surface": "Mo₁₆S₃₂, over 139.5 Å². The sheet has the bulk crystal's lattice, and its lowest plane of atoms is held.", "search": "Basin hopping with short anneals, on the learned potentials PET-MAD-XS and PET-MAD-S (1.6), which have no spin, tried 25,378 structures, with the added atoms on the surface, in its bonds and beneath it. The lowest structures with other added elements were also tried here, first on a learned potential. The surface's own atoms could move, but none was added or lost beyond the exchange, which fixes only the net composition. A structure didn't count if a molecule had come off, if two like added atoms had bonded, if one lay among the held atoms, or if it stood over 6 Å above the starting top. DFT calculated 16 of them and relaxed 3, with PET-MAD-S choosing the optimiser's steps. The lowest in this cell needn't be the real surface's form, nor one that it can reach.", "known_errors": "This surface's values haven't been checked against measurements. On elemental metals, r²SCAN+rVV10 overbound 14 measured adatoms by a mean 12% of their bonds (0.41 eV), and RPBE erred by 5%. Against nine measured enthalpies of reactions among main-group gases, the bare electronic energies were off by a mean 2% (0.16 eV) in r²SCAN+rVV10, 8% in RPBE, 5% in rev-vdW-DF2 and 2% in HSE06. Against four of tungsten's fluorides, which also lack spin–orbit coupling, r²SCAN+rVV10 overbound by a mean 7% (0.9 eV). Removal energies haven't been checked against measurements, and aren't etch rates. They can jump by several eV between coverages, with how well the hole heals. Of about 1,600 whose remaining atoms another calculation also reached, a fifth were over 10% lower with the rest in its lowest known form. RPBE's removal energies can be far below the others'. In one test each on Si, TiN and HfO₂, relaxing the slabs in RPBE at its own volume raised them by 1, 5 and 19% (up to 0.65 eV), which closed under a fifth of that difference. A second search, twice as hard and from another seed, ended over 0.05 eV a cell above or below the first in 3 of 78 plain overlayers, and in 33 of 76 rebuilt layers. Those 33 differed by a median 3% of the mean reaction energy (0.04 eV), and four by over 10%. On the same structures and one k-point, VASP differed from our DFT code by a mean 0.7% in both 173 reaction energies (0.01 eV) and 100 removal energies (0.03 eV). Lower structures can still have been missed. A rebuilt layer's shift of levels depends on the structure that its search ended in, which all the methods share. In 76 such layers a second search moved it by a mean 22% (0.24 eV) in r²SCAN+rVV10, and by up to 2 eV, with a change of sign. It moved 78 plain overlayers' shifts by a mean 4%, and seven of those by 0.05 to 0.5 eV.", "lowest_structure_in_r²SCAN+rVV10": "Back bonds broken in the cell, besides those of the atoms that were exchanged: 8. Added atoms that lie beneath a neighbour: 0. New bonds among the surface's own atoms: 8 Mo–S. Its top atoms all lie about 1.7 Å to the side of the S atoms' starting places, and its shortest Mo–Mo distance is 2.68 Å, against 3.17 at first, so this is another phase of the sheet.", "reaction_energies_eV (negative is downhill)": [{"reaction": "S(surface) + HCl(g) + 1/2 H₂(g) → Cl(surface) + H₂S(g)", "mean_from_the_starting_surface": {"r²SCAN+rVV10": 1.48, "RPBE": 1.67, "rev-vdW-DF2": 1.61, "HSE06": 1.55}, "methods_on_its_sign": "they agree", "mean_from_4_to_8_in_the_cell": {"r²SCAN+rVV10": 1.3, "RPBE": 1.59, "rev-vdW-DF2": 1.49, "HSE06": 1.38}}, {"reaction": "S(surface) + 1/2 Cl₂(g) → Cl(surface) + 1/2 S₂(g)", "mean_from_the_starting_surface": {"r²SCAN+rVV10": 1.33, "RPBE": 1.53, "rev-vdW-DF2": 1.52, "HSE06": 1.51}, "methods_on_its_sign": "they agree"}], "taking_off_an_atom": {"about": "The energy to take one atom of the surface into the gas, alone or with ligands from within 5 Å. PET-MAD-S ranked up to 12 unlike atoms that have enough within that reach, mostly with only their own and the nearest others, and DFT relaxed what the easiest of those left behind. That had no further search, so each value is an upper bound on its reaction's energy in this cell. A lone atom was taken from a modified site. Bonds and moves are net changes, since a like atom can drop into the hole. Only these products were tried.", "from_this_surface": [{"leaves_as": "MoCl₅(g)", "its_unpaired_electrons_in_r²SCAN+rVV10": 1, "energy_eV": {"r²SCAN+rVV10": 12.15, "RPBE": 7.05, "rev-vdW-DF2": 11.13, "HSE06": 11.35}, "methods_on_the_sign": "they agree", "bonds_cut": {"Mo–Cl": 14, "Mo–S": 5}, "its_ligands": "It had 1 of its 5 ligands, and took 4 from other atoms.", "atoms_tried": 2, "largest_move_of_the_rest_Å": 0.4, "doubts": ["Some of these results are doubtful; see the notes after them."], "notes_on_the_results": {"doubts": ["It has little or no gap in r²SCAN+rVV10, and the mesh was chosen for a slab with one.", "In RPBE the program warned of: unconfirmed state."]}}, {"leaves_as": "SCl₂(g)", "its_unpaired_electrons_in_r²SCAN+rVV10": 0, "energy_eV": {"r²SCAN+rVV10": 8.26, "RPBE": 5.4, "rev-vdW-DF2": 7.66, "HSE06": 7.41}, "methods_on_the_sign": "they agree", "bonds_cut": {"Mo–S": 3, "Mo–Cl": 6}, "its_ligands": "It had none of its 2 ligands, and took 2 from other atoms.", "atoms_tried": 2, "largest_move_of_the_rest_Å": 0.26, "doubts": ["Some of these results are doubtful; see the notes after them."], "notes_on_the_results": {"doubts": ["It has little or no gap in r²SCAN+rVV10, and the mesh was chosen for a slab with one."]}}], "from_the_starting_surface": [{"leaves_as": "S(g)", "its_unpaired_electrons_in_r²SCAN+rVV10": 2, "energy_eV": {"r²SCAN+rVV10": 6.11, "RPBE": 5.17, "rev-vdW-DF2": 6.06, "HSE06": 5.93}, "methods_on_the_sign": "they agree", "bonds_cut": {"Mo–S": 3}, "atoms_tried": 1, "largest_move_of_the_rest_Å": 0.07}]}, "the_modified_layer": {"about": "All in r²SCAN+rVV10, as means over each group. For the surface's own atoms, two numbers are the values before and after the modification. Bonds are judged by distance. A back bond joins two of the starting surface's atoms, other than H and terminal groups, and counts as broken once it's 25% longer or another atom has gone into it. ICOHP (more negative for a stronger covalent bond, and not a bond energy) and the bond order ICOBI come from our DFT code's own, still provisional projection, and compare only between bonds of the same elements. Bader's charges are left out where their basins are in doubt. Löwdin's depend on the projection, and show only trends.", "added_atoms": [{"atoms": "8 Cl, bonded to 3 Mo", "height_over_those_Å": 1.51, "Bader_charge_e": -0.59, "Löwdin_charge_e": -0.19, "Cl–Mo": {"length_Å": 2.528, "range_Å": [2.46, 2.65], "ICOHP_eV": -2.27, "ICOBI": 0.32}}], "lowest_and_highest_added_atom_over_the_starting_top_Å": [-0.06, 0.04], "mean_distance_to_the_nearest_like_added_atom_Å": {"Cl": 3.17}, "the_surface's_atoms": [{"atoms": "8 Mo, bonded to 1 Cl of the added atoms", "rise_Å": 0.03, "Bader_charge_e": [1.33, 1.33], "change_of_Löwdin_charge_e": 0.06, "back_bonds_an_atom": {"before": 6.0, "kept": 5.0, "lost_in_the_exchange": 1.0}, "kept_back_bonds": {"to": "S", "length_Å": [2.403, 2.413], "ICOHP_eV": [-3.46, -3.42], "ICOBI": [0.652, 0.651]}}, {"atoms": "8 Mo, bonded to 2 Cl of the added atoms", "rise_Å": 0.03, "Bader_charge_e": [1.33, 1.3], "change_of_Löwdin_charge_e": 0.03, "back_bonds_an_atom": {"before": 6.0, "kept": 3.0, "broken": 1.0, "lost_in_the_exchange": 2.0, "new": {"S": 1.0}}, "kept_back_bonds": {"to": "S", "length_Å": [2.403, 2.442], "ICOHP_eV": [-3.46, -3.31], "ICOBI": [0.652, 0.623]}}], "broken_back_bonds_in_the_cell": 8}, "levels_eV": {"about": "The edges are the highest filled and lowest empty levels on the mesh, from the vacuum over the top face.", "edges": {"r²SCAN+rVV10": {"before": {"whole_slab": [-6.16, -4.4]}, "after": {"whole_slab": [-5.35, -5.05]}}, "HSE06": {"before": {"whole_slab": [-6.38, -4.23]}, "after": {"whole_slab": [-5.55, -4.86]}}}, "rise_of_the_vacuum_level_over_the_held_atoms'_potential": {"r²SCAN+rVV10": -0.66, "RPBE": -0.63, "rev-vdW-DF2": -0.62, "HSE06": -0.69}}, "other_structures": {"others_that_r²SCAN+rVV10_relaxed_to_within_0.01_to_0.2_eV_a_cell": 0, "some_with_other_sites_or_bonds (which needn't be the next lowest)": [{"r²SCAN+rVV10_energy_above_this_one_eV_a_cell": 0.25, "added_atoms": "8 Cl bonded to 3 Mo. Broken bonds of the surface's own: 0."}]}, "structure": {"about": "Relaxed in r²SCAN+rVV10, in Cartesian Å, and without its 0 deepest atoms.", "cell": [[12.693, 0.0, 0.0], [-6.346, 10.992, 0.0], [0.0, 0.0, 23.0]], "added": ["Cl 6.26 5.55 5.16", "Cl 9.44 0.05 5.15", "Cl -0.08 5.55 5.15", "Cl 3.09 0.05 5.15", "Cl 1.50 8.29 5.07", "Cl 7.85 8.30 5.06", "Cl 11.02 2.80 5.06", "Cl 4.67 2.80 5.06"], "others": ["S 7.80 2.83 5.29", "S 4.62 8.32 5.29", "S -1.72 8.32 5.29", "S 9.38 5.58 5.29", "S 6.21 0.08 5.29", "S 3.04 5.57 5.29", "S 1.45 2.82 5.29", "S 12.56 0.08 5.29", "Mo 1.33 10.31 3.60", "Mo 9.19 1.94 3.60", "Mo -0.33 7.44 3.60", "Mo -1.85 4.81 3.60", "Mo 6.02 7.44 3.60", "Mo 4.50 4.81 3.60", "Mo 3.35 7.23 3.59", "Mo 6.52 1.73 3.59", "Mo -3.00 7.23 3.59", "Mo 8.11 4.47 3.59", "Mo -5.02 10.31 3.59", "Mo 2.84 1.94 3.59", "Mo -1.41 9.97 3.59", "Mo 4.94 9.97 3.59", "Mo 1.77 4.48 3.59", "Mo 0.17 1.73 3.59", "S 7.93 6.41 2.01", "S 7.93 0.92 2.01", "S 6.35 3.67 2.01", "S 4.76 6.41 2.01", "S 9.52 3.67 2.01", "S -1.59 6.41 2.01", "S 0.00 9.16 2.01", "S 3.17 9.16 2.01", "S 1.59 6.41 2.01", "S -3.17 9.16 2.01", "S 6.35 9.16 2.01", "S 3.17 3.67 2.01", "S 4.76 0.92 2.01", "S 11.10 0.92 2.01", "S 0.00 3.67 2.01", "S 1.59 0.92 2.00"]}, "run_times": ["r²SCAN+rVV10 relaxation of the starting surface in our DFT code, with other functionals' single points (48 atoms): 445 s on 16 vCPUs (AMD EPYC).", "r²SCAN+rVV10 relaxations of a gas in our DFT code, with other functionals' single points, 8 runs (1 to 6 atoms): 29 to 671 s each on 8 vCPUs (AMD EPYC).", "relaxations with the treatment undone, on the learned potential PET-MAD-S (1.6): 52 s on 16 vCPUs (Intel Xeon).", "r²SCAN+rVV10 relaxations of the surfaces that products leave behind, in our DFT code, with other functionals' single points, 2 runs (45 to 47 atoms): 593 to 16,129 s each on 16 vCPUs (AMD EPYC).", "HSE06 single points in our DFT code, from r²SCAN+rVV10's states (47 atoms): 60 s on one H100.", "basin hopping on the learned potentials PET-MAD-XS and PET-MAD-S (1.6), 2 runs (48 atoms): 861 to 1,287 s each on 16 vCPUs (AMD EPYC).", "r²SCAN+rVV10 relaxations of a coverage's candidates in our DFT code, with other functionals' single points (48 atoms): 4,748 s on 16 vCPUs (AMD EPYC).", "relaxations with a learned potential, and not DFT (48 atoms): 2 s on one shared H100.", "HSE06 single points in our DFT code, from r²SCAN+rVV10's states (42 atoms): 13,542 s on 32 vCPUs (Intel Xeon)."]}